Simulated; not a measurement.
{"formula": "AgCuF4", "space_group": "P2_1/c", "property": "magnetic ground state among collinear orders", "method": {"name": "r²SCAN+U (U = 3 eV on Cu)", "program": "dft", "known_error": "It can choose the wrong order, or give one to a crystal that really has none, and on three antiferromagnets of divalent Cu in our tests, r²SCAN with a U made the strongest coupling 1.3 to 1.9 times the measured one. Its competing phases and elements may have used one too. Put on one zero, their energies agreed within 0.13 meV per atom in nine of ten, but about one magnetic run in fifty ended in another state."}, "notes": ["The moments are spins alone, and a site's is that within a sphere whose radius is about 0.4 of its atom's shortest bond.", "A label such as F1 counts that element's sites, in the structure's order.", "Where Cu is beyond divalent, the gap and the moments can be false: r²SCAN with a U gave both to LaCuO₃, whose films are paramagnetic metals (Wang et al., arXiv:2504.07369, 2025)."], "caution": "Some of these results are doubtful; see the notes after them.", "structure": {"cell": {"a": 5.592, "b": 5.118, "c": 5.846, "beta": 108.72}, "sites": [["Ag", "2a", 0, 0, 0], ["Cu", "2d", 0.5, 0, 0.5], ["F", "4e", 0.1867, 0.1768, 0.4272], ["F", "4e", 0.3489, 0.6852, 0.7029]], "relaxed_in": "r²SCAN+U (U = 3 eV on Cu)", "starting_structure": "a calculated one, made by putting other elements into a structure from the Materials Project or the Crystallography Open Database and relaxing it with the learned potential PET-OMat"}, "values": {"magnetic_order": "antiferromagnetic", "kind_of_order_is_decided_in_this_method": true, "net_moment_μB_per_formula_unit": 0.0, "site_moments_μB": {"Ag": [0.55, -0.55], "Cu": [0.78, -0.78], "F1": [0.05, -0.05], "F2": [0.13, -0.13, 0.04, -0.04]}, "list_of_orders": [{"order": "the ground state's order (spins opposed in half of the Ag–Cu pairs at 3.33 Å, half at 3.77 Å, half of the Ag–Ag pairs at 3.90 Å, half of the Cu–Cu pairs at 3.90 Å, none of the Ag–Ag pairs at 5.92 Å and half at 5.94 Å)", "energy_meV_per_magnetic_atom": -29}, {"order": "spins opposed in half of the Ag–Cu pairs at 3.33 Å, half at 3.77 Å, half of the Ag–Ag pairs at 3.90 Å, half of the Cu–Cu pairs at 3.90 Å, all of the Ag–Ag pairs at 5.92 Å and half at 5.94 Å", "energy_meV_per_magnetic_atom": -28}, {"order": "Ag opposed to Cu (spins opposed in all of the Ag–Cu pairs at 3.33 Å, all at 3.77 Å, none of the Ag–Ag pairs at 3.90 Å, none of the Cu–Cu pairs at 3.90 Å, none of the Ag–Ag pairs at 5.92 Å and none at 5.94 Å)", "energy_meV_per_magnetic_atom": -25}, {"order": "parallel spins", "energy_meV_per_magnetic_atom": 0}]}, "ground_state": {"method": "r²SCAN+U", "program": "dft", "energy_above_hull_meV_per_atom": 18}, "notes_on_the_results": {"notes": ["By their coarse meshes of k-points, the list's energies can be several meV off.", "Spins are opposed in half of the Ag–Cu pairs at 3.33 Å and in half at 3.79 Å. The pairs that F bridges at over 140° are Ag–F–Cu at 3.79 Å (146°), all opposed.", "This is the lowest state found from 26 collinear starts. The list's distances and energies, per Ag or Cu atom, are from rougher runs with fewer k-points, on the structure relaxed from parallel spins. With the two compared states relaxed and with the full k-points, this state lies 35 meV per Ag or Cu atom below parallel spins. The list leaves out further states, from −25 up.", "The electrons with a U may settle in several states, and this is the lowest that a search found in this cell.", "The crystal has moments on Ag, which has no U, and in our tests on such compounds the gap in r²SCAN+U was typically a third of HSE06's."]}}